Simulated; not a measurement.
{"reaction": "InI2 → InI + I", "what": "Loss of I from indium diiodide as a radical, in the gas", "about": "Each species is calculated as one uncharged molecule in vacuum, in its lowest form found, whatever its form in a real solid, liquid or vapour. Molecules are chosen to fill series, and some have never been made.", "series": ["Loss of I from MI2 as a radical, in the gas", "Loss of X from InX2 as a radical, in the gas", "Loss of I from InIₙ as a radical, in the gas"], "method": {"program": "The DFT code, in Gaussian basis sets, with all electrons and scalar relativity (X2C).", "structures": "Shapes, conformers and spins were searched with the learned potential OrbMol-v2. The lowest few of each spin were then relaxed in PBE0-D3(BJ), which also gave the harmonic vibrations. That used x2c-TZVPPall on C and H, and the energies' basis on other atoms.", "energies": "Single points on those structures, each with a search for lower electronic states, in x2c-TZVPPall (quadruple zeta from K on) with added diffuse functions, and with no counterpoise correction. Open shells are unrestricted, and so is a singlet where that lowers it. Each species has the spin that is lowest in ωB97M-V, which is the main method. ωB97M(2) is a double hybrid.", "CCSD(T)": "On restricted Hartree–Fock orbitals, in x2c-TZVPPall, plus MP2's change on going to x2c-QZVPPall with added diffuse functions. Hf to Hg instead have cc-pwCVTZ-PP and cc-pwCVQZ-PP, with core potentials. The valence is correlated, with any shells just under it, and the rest is frozen. It isn't extrapolated to a complete basis.", "thermal_terms": "An ideal gas at 1 bar, of rigid rotors with PBE0-D3(BJ)'s unscaled harmonic vibrations. The entropy of modes under about 100 cm⁻¹ is damped by Grimme's formula. Only one conformer counts, so entropies and free energies of floppy molecules are rough. All the methods share these terms, and the spin–orbit shift.", "charges_and_bond_orders": "Intrinsic charges and spin populations come from the DFT code's own form of intrinsic atomic orbitals, and bond orders are Wiberg–Mayer indices in similar orbitals.", "spin_orbit_coupling": "Its shift is that of self-consistent two-component PBE0, in a triple-zeta basis with spin–orbit core potentials on heavy atoms. A light degenerate radical has its first-order lowering instead, and a free F, Cl or Br atom has its hydride's shift plus that lowering (an atom's from the DFT code's built-in PBE atom)."}, "check_against_measurements": "This reaction counts as unchecked, as the check had too few cases like it. On 36 measured main-group bond enthalpies (nearly all to H, halogens or alkyls, and none of them to Ga or In), ωB97M-V is off by a mean of 10 kJ/mol (3.1%), and passes the marks that were set beforehand.", "check_of_the_search": "Of 139 random reactions that were searched again, with 2.5 times the effort and other random starts, 0 of 263 species and 2 of 32 saddles came out over 4 kJ/mol lower. The largest fall in a barrier was 41 kJ/mol (13%). The reaction enthalpies moved by a mean of 0.1 kJ/mol (0.04%). That leaves out 1 whose repeat hadn't ended.", "products_less_reactants": {"enthalpy_at_298_K_kJ_per_mol": {"ωB97M-V": 88.5, "PBE0-D3(BJ)": 107.3, "r²SCAN-D4": 113.9, "ωB97M(2)": 94.9, "CCSD(T)": 85.9}, "agreement": "The 5 values agree on its sign. They span 28 kJ/mol, or 32% of ωB97M-V's.", "its_parts_kJ_per_mol": {"ωB97M-V electronic energy": 116.7, "spin–orbit shift": -28.0, "PBE0-D3(BJ) zero-point energy": -1.4, "heating to 298 K": 1.2}, "PBE0-D3(BJ)_entropy_at_298_K_J_per_mol_K": 101, "ωB97M-V_Gibbs_energy_at_1_bar_kJ_per_mol": {"298 K": 59, "500 K": 37, "700 K": 15}, "D3(BJ)_dispersion's_part_of_PBE0's_value_kJ_per_mol": 5.4}, "the_broken_bond_in_PBE0-D3(BJ)": {"ligand": "I", "distances_Å": {"In–I": 2.712}, "bond_order": 1.08, "relaxed_force_constant_N_per_m": 114, "ligand's_intrinsic_charge_e": -0.18, "ligand's_Bader_charge_e": -0.41, "electronic_energy_to_part_the_unrelaxed_fragments_kJ_per_mol": 136, "their_relaxation_afterwards_kJ_per_mol": {"the rest": -1, "the ligand": 0}}, "ceilings_on_the_rate": {"method": "A rough ceiling, as no path was searched: the equilibrium constant, times the rate at which the two products would rejoin if every collision of hard spheres 5 Å across did so, and at most kT/h. A barrier to rejoining, a change of spin or the need to line up makes the real rate lower, perhaps by powers of ten. It's the forward rate alone, in the high-pressure limit, so a small molecule at a reactor's pressure can be far slower, and a surface far faster. The rates aren't checked against measurements, and an error of 10 kJ/mol changes one 8-fold at 300 °C. The methods share their entropies, whose error can be tenfold too, and isn't in the spread.", "200 °C": {"log10_of_the_rate_per_s": {"ωB97M-V": 5.2, "PBE0-D3(BJ)": 3.1, "r²SCAN-D4": 2.4, "ωB97M(2)": 4.5, "CCSD(T)": 5.5}, "spread_across_methods_in_powers_of_ten": 3.1, "in_ωB97M-V": {"set_by": "the products' parting", "ΔH_kJ_per_mol": 89, "log10_of_the_prefactor_of_exp(−ΔH/RT)_per_s": 15.0}}, "300 °C": {"log10_of_the_rate_per_s": {"ωB97M-V": 6.9, "PBE0-D3(BJ)": 5.2, "r²SCAN-D4": 4.6, "ωB97M(2)": 6.3, "CCSD(T)": 7.2}, "spread_across_methods_in_powers_of_ten": 2.5, "in_ωB97M-V": {"set_by": "the products' parting", "ΔH_kJ_per_mol": 89, "log10_of_the_prefactor_of_exp(−ΔH/RT)_per_s": 15.0}}, "400 °C": {"log10_of_the_rate_per_s": {"ωB97M-V": 8.1, "PBE0-D3(BJ)": 6.7, "r²SCAN-D4": 6.2, "ωB97M(2)": 7.6, "CCSD(T)": 8.3}, "spread_across_methods_in_powers_of_ten": 2.2, "in_ωB97M-V": {"set_by": "the products' parting", "ΔH_kJ_per_mol": 89, "log10_of_the_prefactor_of_exp(−ΔH/RT)_per_s": 15.0}}}, "species": [{"species": "InI2", "name": "indium diiodide", "formula": "I2In", "spin": "doublet", "⟨S²⟩_in_ωB97M-V": 0.759, "starts_relaxed": {"by the learned potential": 8, "by DFT, until clearly higher": 3}, "in_PBE0-D3(BJ)": {"bonds_to_the_centre": [{"ligand": "I", "count": 2, "distances_Å": {"In–I": 2.712}, "bond_order": 1.08, "relaxed_force_constant_N_per_m": 114, "ligand's_intrinsic_charge_e": -0.18}], "angles_degrees": {"I–In–I": [122]}, "centre's_charge_e": {"intrinsic": 0.37, "Bader": 0.81}, "centre's_intrinsic_spin_population": 0.55, "dipole_moment_D": 1.86, "highest_filled_level_eV": -6.52, "orbital_gap_eV": 2.24, "zero_point_energy_kJ_per_mol": 2.4, "entropy_at_298_K_J_per_mol_K": 348, "strongest_harmonic_infrared_bands_[cm⁻¹,km/mol]": [[156, 5], [202, 38]], "atoms_Å": "In 0.000 0.000 0.000; I -2.537 -0.614 0.738; I 1.446 -1.608 -1.638"}}, {"species": "InI", "name": "indium monoiodide", "formula": "IIn", "spin": "singlet", "spins_tried": ["singlet", "triplet"], "starts_relaxed": {"by the learned potential": 14, "by DFT, until clearly higher": 2}, "in_PBE0-D3(BJ)": {"bonds_to_the_centre": [{"ligand": "I", "count": 1, "distances_Å": {"In–I": 2.774}, "bond_order": 1.13, "relaxed_force_constant_N_per_m": 106, "ligand's_intrinsic_charge_e": -0.31}], "centre's_charge_e": {"intrinsic": 0.31, "Bader": 0.58}, "dipole_moment_D": 3.52, "highest_filled_level_eV": -6.82, "orbital_gap_eV": 4.83, "zero_point_energy_kJ_per_mol": 1.0, "entropy_at_298_K_J_per_mol_K": 268, "strongest_harmonic_infrared_bands_[cm⁻¹,km/mol]": [[173, 33]], "atoms_Å": "In 0.000 0.000 0.000; I -1.720 -2.148 -0.343"}}, {"species": "I", "name": "iodine atom", "formula": "I", "smiles": "[I]", "spin": "doublet", "⟨S²⟩_in_ωB97M-V": 0.753}], "run_times": ["search over shapes, conformers and spins, with the learned potential OrbMol-v2, 2 runs (2 to 3 atoms): 9 to 19 s each on 4 vCPUs (AMD EPYC).", "PBE0-D3(BJ) relaxations and vibrations, in the DFT code, 3 runs (1 to 3 atoms): 6 to 540 s each on 4 vCPUs (AMD EPYC).", "single points in four functionals, with PBE0's charges and bond orders, in the DFT code, 3 runs (1 to 3 atoms): 7 to 86 s each on 4 vCPUs (AMD EPYC).", "PBE0 single points without and with spin–orbit coupling, in the DFT code, 3 runs (1 to 3 atoms): 4 to 30 s each on 4 vCPUs (AMD EPYC).", "CCSD(T) in a triple-zeta basis, and MP2 in a quadruple-zeta one, in the DFT code, 2 runs (2 to 3 atoms): 6 to 43 s each on 8 vCPUs (AMD EPYC).", "CCSD(T) in a triple-zeta basis, and MP2 in a quadruple-zeta one, in the DFT code (1 atoms): 5 s on 4 vCPUs (AMD EPYC).", "PBE0-D3(BJ) single points of the two unrelaxed fragments, in the DFT code (2 atoms): 8 s on 4 vCPUs (AMD EPYC)."]}